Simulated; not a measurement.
{"formula": "Hf7ZrO16", "space_group": "P-1", "property": "point defect", "of": {"defect": "Nb on Hf's site", "site": ["Hf", "2i", 0.3331, 0.091, 0.9659]}, "method": {"name": "DD-RSH-CAM supercell at one k-point, with the atoms held where r²SCAN left them after a search in PBEsol, and corrected for its size", "program": "VASP 6.6.1, with our DFT code for the band gap and the permittivities, and pydefect 0.10.1 for the correction", "known_error": "Seventeen donors' levels were 0.19 eV from measured ones on average, but the six deeper than 0.1 eV were 0.4 off and the worst 1.7."}, "notes": ["Where Nb has a partly filled d or f shell, its levels are less sure, since its structures and spins come from semilocal functionals, and a hybrid too can misplace such a shell.", "Each charge's spin was chosen at a k-point that splits degenerate levels, and in PBEsol unless another came close there, so a higher one may be the true one. Only the nearest neighbours are listed, so longer bonds may be left out.", "The remaining notes are on the crystal's structure and ground state.", "The gap in r²SCAN is typically 20 to 30% too narrow, by our tests."], "structure": {"cell": {"a": 8.501, "b": 8.502, "c": 9.49, "alpha": 110.88, "beta": 108.04, "gamma": 104.81}, "sites": [["Hf", "2i", 0.1248, 0.1172, 0.284], ["Hf", "2i", 0.1249, 0.6171, 0.784], ["Hf", "2i", 0.1667, 0.4087, 0.0337], ["Hf", "2i", 0.166, 0.9085, 0.5341], ["Hf", "2i", 0.3331, 0.091, 0.9659], ["Hf", "2i", 0.3327, 0.59, 0.4655], ["Hf", "2i", 0.375, 0.3833, 0.7161], ["Zr", "2i", 0.3758, 0.8832, 0.2169], ["O", "2i", 0.0886, 0.1317, 0.887], ["O", "2i", 0.0887, 0.6315, 0.387], ["O", "2i", 0.1094, 0.6458, 0.0139], ["O", "2i", 0.1103, 0.1475, 0.5154], ["O", "2i", 0.1317, 0.345, 0.2349], ["O", "2i", 0.1318, 0.8452, 0.7348], ["O", "2i", 0.2442, 0.9525, 0.3635], ["O", "2i", 0.2447, 0.4518, 0.8629], ["O", "2i", 0.2551, 0.0494, 0.1371], ["O", "2i", 0.2552, 0.5479, 0.637], ["O", "2i", 0.3667, 0.1546, 0.7648], ["O", "2i", 0.3678, 0.6529, 0.2649], ["O", "2i", 0.3896, 0.3528, 0.4847], ["O", "2i", 0.3895, 0.8528, 0.9837], ["O", "2i", 0.4098, 0.8668, 0.612], ["O", "2i", 0.4113, 0.368, 0.1122]], "relaxed_in": "r²SCAN", "starting_structure": "an ordered model of a disordered alloy, made by putting other elements into a structure from the Materials Project or the Crystallography Open Database and relaxing it with the learned potential PET-OMat"}, "values": {"host_band_gap_eV": 6.7, "stable_charges": [1, 0, -1], "transition_levels": [{"charges": "+1/0", "above_valence_band_eV": 4.03, "below_conduction_band_eV": 2.68}, {"charges": "0/-1", "above_valence_band_eV": 4.82, "below_conduction_band_eV": 1.88}]}, "ground_state": {"method": "r²SCAN", "program": "our DFT code", "energy_above_hull_meV_per_atom": 0, "magnetic_order": "none"}, "notes_on_the_results": {"notes": ["Charges from +1 to −1 were calculated, in a supercell of 96 atoms whose images lie 10.2 Å apart. There, at one mean-value k-point, away from Γ, VASP relaxed 13 defect structures with PBEsol, and then, with r²SCAN, the best at each charge that the defect held. A relaxation stops, often at its first step in the second functional, once it is predicted to gain under 4 meV more in the first or 8 meV in the second, and that gain is counted. One that runs out of steps may have up to 50 meV left. The size correction (after Kumagai and Oba) uses a static permittivity of 15 to 20 by axis. Of three sites it is on the one that is lowest at a charge of +1, by 0.01 and 0.01 eV in PBEsol. Its other charges were started only there, and on another site its levels may differ. Of the seven sites that Hf has, only three were calculated.", "VASP then ran DD-RSH-CAM on three of the defect's structures and on the perfect cell, with the atoms held. Those are the states that were stable in r²SCAN or might become so, with any other spin that lay lowest in PBEsol but that neither of the two could hold, and the hybrid hasn't tested any other charge. The valence-band top is the perfect cell's highest level, moved by r²SCAN's step from its k-point to the true top, and the gap of 6.7 eV is DD-RSH-CAM's by our DFT code. These values leave out spin–orbit coupling, which hardly changes the ground state's gap. DD-RSH-CAM's share of exact exchange falls from 100% at short range to 22% at long range, which is the inverse of the crystal's electronic permittivity, and is half way between at 0.3 Å. Where a band edge is made of d levels whose shell isn't full, DD-RSH-CAM's gap can be far too wide: by 1 to 3 eV in the monoxides from MnO to NiO (Liu et al., 2020, J. Phys.: Condens. Matter 32, 015502). In our tests it is 0.7 eV too wide in TiO₂, whose shell is empty, and in LiCoO₂, whose cobalt has no moment, it is 6.5 eV where HSE06 gives 4.2.", "As the Fermi level rises through the gap, the defect's charge goes from +1 to 0, then −1. (+1/0) lies 4.03 eV above the valence-band top and 2.68 eV below the conduction-band bottom. (0/−1) lies 4.82 eV above the valence-band top and 1.88 eV below the conduction-band bottom.", "Counting from the valence-band top, the study from r²SCAN's energies, in HSE06's gap of 5.6 eV, has (+1/0) at 3.65 eV; (0/−1) at 4.23 eV. That puts (+1/0) 1.93 eV and (0/−1) 1.35 eV below HSE06's conduction-band bottom.", "At a charge of +1, it has 7 O at 1.95 to 2.25 Å, where Hf had 7 O at 2.04 to 2.25 Å. At a charge of 0, with one unpaired electron and 94% of the atoms' spin on one Nb, it has 7 O at 2.02 to 2.27 Å, where Hf had 7 O at 2.04 to 2.25 Å. At a charge of −1, with two unpaired electrons and 92% of the atoms' spin on one Nb, it has 7 O at 2.12 to 2.29 Å, where Hf had 7 O at 2.04 to 2.25 Å."]}, "run_times": {"this_property": ["Our DFT code, r²SCAN DFPT permittivity and Born charges with their ground state (48 atoms, 3×3×3 k-mesh, further k-points of its own for the field's response): 84 s on 16 vCPUs (AMD EPYC).", "Our DFT code, RPA@r²SCAN dielectric matrix at one q-point with its ground state (48 atoms, 1 k-point, 2,316 empty bands, 100 eV screening cutoff): 1.8 min on 16 vCPUs (AMD EPYC).", "Our DFT code, DD-RSH-CAM single point (48 atoms, 12 k-points): 12 min on 16 vCPUs (AMD EPYC).", "Our DFT code, DD-RSH-CAM's screened stand-in single point with band energies (48 atoms, 12 k-points, bands at 3 k-points): 7.9 min on 32 vCPUs (AMD EPYC).", "Our DFT code, r²SCAN single point (48 atoms, 3×3×3 k-mesh): 46 s on 4 vCPUs (Intel Xeon 6975P-C).", "Our DFT code, HSE06 single point with band energies (48 atoms, 12 k-points, bands at 3 k-points): 4.9 min on 32 vCPUs (AMD EPYC).", "Our DFT code, r²SCAN single point with band energies (48 atoms, 36 k-points, bands at 4 k-points): 65 s on 4 vCPUs (Intel Xeon 6975P-C).", "Our DFT code, r²SCAN DFPT Γ-point phonons, permittivity and Born charges with their ground state (48 atoms, 3×3×3 k-mesh, further k-points of its own for the field's response): 13 s on one H100 GPU.", "pydefect, finite-size charge corrections, 15 runs: 2 to 3 s each on 4 vCPUs (AMD EPYC), summing to 42 s.", "Its runs, timed or not, include those on the perfect crystal, and the semilocal search for the defect's structures."]}}